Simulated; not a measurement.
{"material": "amorphous As₂₃Sb₂₁S₅₆", "family": "chalcogenide glasses", "design": {"Ge": 0, "As": 23, "Sb": 21, "Si": 0, "Ga": 0, "chalcogens": {"S": 100}}, "nominal_atomic_percent": {"As": 23, "Sb": 21, "S": 56.0}, "method": "One small cell of this glass, which a learned potential quenched from the melt. r²SCAN-D3 in the DFT code relaxed the atoms without spin, in a cell whose volume the potential had set, and HSE06 was run on the result. A gap lies between a cell's highest filled and lowest empty levels at Γ. The gap without tail states leaves about four orbitals per hundred atoms out of each band. The formation energy is from the elements' crystals, with no correction. The quench is many orders of magnitude faster than any real melt's, and the glass has no hydrogen or pores, so a deposited film may be denser or lighter. This composition may crystallise or unmix when it is really melted. In tests r²SCAN-D3 lowered the potential's resting cells by 20 to 75 meV/atom, so the potential's structures are approximate. No glass with Sb and without Ge was compared with measurements. In such selenides this potential has given Sb four Se at 2.72 Å, where measured Ge–Ga–Sb–Se glasses have three at 2.58 Å, so this network may be its artefact.", "check_against_measurements": "None of these values has been checked against measurements.", "atoms_in_the_cell": {"As": 19, "S": 46, "Sb": 17}, "shows_crystalline_order": false, "formation_energy_ev_per_atom": -0.126, "r2scan_gap_ev": 1.305, "r2scan_gap_without_tail_states_ev": 1.894, "hse06_gap_ev": 1.759, "hse06_gap_without_tail_states_ev": 2.397, "relaxation": {"converged": true, "steps": 8, "energy_change_ev": -1.665, "largest_force_left_ev_per_angstrom": 0.062}, "structure_from_the_learned_potential": {"cubic_cell_side_angstrom": 13.195, "positions_angstrom": {"As": [[6.013, 12.451, 3.825], [2.367, 7.179, 13.067], [8.406, 8.137, 6.525], [3.704, 6.763, 1.955], [5.618, 5.691, 0.757], [9.571, 5.943, 10.783], [1.139, 5.077, 0.643], [9.855, 10.659, 0.884], [9.227, 2.623, 11.157], [6.372, 6.056, 8.189], [8.695, 2.563, 1.511], [5.37, 10.199, 4.959], [12.543, 0.666, 4.723], [0.415, 0.643, 10.447], [6.196, 2.388, 5.456], [0.413, 1.251, 12.921], [6.404, 4.704, 2.931], [9.252, 0.28, 6.558], [10.718, 2.916, 0.008]], "S": [[11.657, 8.205, 8.249], [0.707, 9.5, 2.226], [3.44, 2.085, 0.073], [4.343, 12.425, 2.314], [5.964, 2.514, 2.377], [7.762, 1.061, 12.027], [9.127, 0.086, 8.798], [8.622, 4.679, 2.336], [8.329, 7.824, 10.718], [4.844, 7.707, 8.329], [2.062, 7.452, 5.032], [11.399, 0.773, 13.19], [10.106, 8.441, 1.318], [3.608, 6.263, 11.442], [6.937, 6.48, 6.02], [2.63, 0.816, 10.144], [1.256, 12.404, 0.078], [7.677, 11.146, 1.449], [1.255, 0.669, 5.883], [12.081, 5.729, 5.83], [9.552, 8.392, 4.627], [12.648, 6.051, 1.789], [9.389, 1.475, 3.343], [7.043, 7.413, 0.608], [6.141, 8.649, 3.559], [0.359, 11.012, 9.103], [3.386, 11.445, 7.283], [7.071, 10.83, 10.457], [12.88, 5.706, 10.954], [5.011, 0.424, 5.517], [3.185, 9.932, 10.617], [6.7, 2.569, 7.672], [12.739, 2.621, 3.599], [10.693, 10.672, 10.948], [7.978, 4.471, 11.52], [9.638, 5.254, 8.635], [10.868, 11.431, 2.74], [12.878, 2.552, 9.485], [10.37, 11.559, 6.216], [7.077, 10.185, 6.475], [11.181, 1.697, 6.443], [4.378, 3.792, 5.597], [1.74, 5.579, 8.077], [6.159, 1.187, 10.772], [2.624, 4.794, 2.37], [0.155, 10.373, 5.793]], "Sb": [[9.043, 9.817, 9.378], [9.01, 10.803, 4.275], [12.106, 5.776, 8.423], [13.126, 8.425, 4.294], [5.019, 8.306, 10.726], [3.563, 1.649, 2.491], [10.561, 3.348, 4.505], [5.777, 9.45, 1.275], [3.468, 13.017, 12.293], [1.289, 5.167, 5.607], [12.54, 9.181, 10.324], [2.143, 11.654, 5.146], [2.226, 9.587, 8.346], [12.493, 8.246, 0.608], [1.426, 4.137, 10.291], [4.649, 3.907, 8.025], [6.709, 12.74, 8.926]]}}, "structure_relaxed_by_dft": {"cubic_cell_side_angstrom": 13.195, "positions_angstrom": {"As": [[6.13, 12.544, 3.738], [2.506, 7.044, 13.134], [8.028, 8.213, 6.715], [3.855, 6.637, 2.067], [5.657, 5.545, 0.785], [9.522, 6.297, 10.776], [1.378, 4.874, 0.537], [10.445, 10.311, 1.057], [9.076, 2.853, 11.191], [6.226, 6.112, 8.305], [8.708, 2.129, 1.552], [5.315, 10.304, 4.752], [12.361, 0.704, 4.789], [0.31, 0.866, 10.362], [6.273, 2.468, 5.509], [0.285, 1.43, 12.829], [6.506, 4.591, 2.942], [9.143, 0.189, 6.649], [10.588, 2.796, 0.027]], "S": [[11.382, 8.353, 8.375], [0.968, 9.169, 2.168], [3.496, 2.184, 13.054], [4.487, 12.563, 2.166], [5.96, 2.434, 2.477], [7.463, 1.478, 12.08], [9.007, 0.058, 8.891], [8.677, 4.318, 2.103], [7.982, 7.955, 10.616], [4.812, 7.885, 8.455], [2.016, 7.221, 5.082], [11.313, 0.7, 12.857], [10.412, 8.084, 1.438], [3.719, 6.256, 11.426], [6.657, 6.504, 6.108], [2.555, 0.811, 9.993], [1.235, 12.599, 0.011], [8.239, 10.906, 1.001], [1.159, 0.746, 5.774], [12.019, 5.557, 5.874], [9.494, 8.289, 5.006], [12.793, 5.741, 1.644], [9.468, 1.209, 3.472], [7.22, 7.182, 0.651], [6.352, 8.767, 3.472], [0.204, 11.206, 8.986], [3.32, 11.478, 7.259], [6.918, 11.108, 10.582], [13.098, 5.844, 11.059], [5.188, 0.397, 5.511], [2.938, 10.008, 10.543], [6.823, 2.65, 7.669], [12.545, 2.754, 3.772], [10.506, 10.662, 11.101], [7.998, 4.825, 11.61], [9.669, 5.309, 8.721], [11.148, 10.96, 3.1], [13.036, 2.752, 9.223], [10.398, 11.573, 6.365], [6.838, 10.238, 6.472], [10.977, 1.682, 6.527], [4.373, 3.748, 5.649], [2.119, 5.447, 8.028], [5.994, 1.443, 10.668], [2.784, 4.649, 2.417], [0.279, 10.291, 5.705]], "Sb": [[8.839, 9.985, 9.449], [9.115, 10.659, 4.416], [12.038, 5.959, 8.476], [13.17, 8.306, 4.245], [4.827, 8.494, 10.812], [3.589, 1.793, 2.264], [10.276, 3.304, 4.579], [6.281, 9.403, 1.121], [3.413, 13.082, 12.108], [1.188, 4.972, 5.662], [12.465, 9.419, 10.327], [2.17, 11.716, 5.108], [1.979, 9.673, 8.234], [12.719, 7.937, 0.557], [1.521, 4.271, 10.21], [4.582, 3.927, 8.096], [6.556, 12.923, 8.927]]}}, "run_times": ["a learned potential's quench at 0.5 K/ps in LAMMPS, 4 melts to a run, 4 runs (400 atoms): 4,699 to 6,970 s each on 4 vCPUs (AMD EPYC, Intel Xeon).", "a learned potential's quench of 6 small cells in LAMMPS (82 atoms): 250 s on 4 vCPUs (AMD EPYC).", "r²SCAN-D3 relaxation, 6 runs (81 to 82 atoms): 55 to 523 s each on 16 vCPUs (AMD EPYC, Intel Xeon).", "r²SCAN-D3 single point, 6 runs (81 to 82 atoms): 8 to 21 s each on 16 vCPUs (AMD EPYC, Intel Xeon).", "HSE06 single point, 6 runs (81 to 82 atoms): 20 to 62 s each on 16 vCPUs (AMD EPYC, Intel Xeon)."]}